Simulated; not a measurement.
{"formula": "Sr3Ag4Sn4", "space_group": "Immm", "property": "orbital make-up of the electronic states", "method": {"name": "r²SCAN, with Löwdin's projections of the states", "program": "our DFT code", "known_error": "In our tests on 61 crystals, our DFT code and VASP agreed within 0.05 eV on a centre and 1 point on a share nine times in ten, but another choice of orbitals often changes a share by 10 to 60% of itself, and typically moves a centre by 0.1 eV, or by 0.3 for an early metal's d and 0.7 for a metal's p."}, "notes": ["Our DFT code projects the states on free atoms' orbitals, made orthogonal by Löwdin's method, and our own script averages over energy, so counts and shares are approximate.", "A shell's centre is the mean energy of the middle 80% of its filled states, over all its element's atoms, and its marks are the means around their 10% and 90% points. Its count includes its share of the bonds, so a formally empty shell has one too.", "Energies are from the Fermi level, and states are counted down to −12 eV, or −17 for Sn 5s and Sn 5p. A shell may have gaps between its marks, so its centre is a mean and needn't be a level. Weight in a distant band can pull a mark far out, and the centre too.", "Densities of states are of both spins, and are converged to about 5%, except beside narrow peaks and in dips. Those at the Fermi level are averaged over about 0.1 eV, so beside a steep edge they take in its tail.", "The rest of the states lies in shells that aren't named, such as most elements' outer s, or in no orbital, as between the atoms. Most metals' empty p shells aren't projected on, so their neighbours' counts and shares take in part of that weight.", "The empty d shell of Sr is projected on for the shares, and not for the counts.", "The d shell of Sr is wide enough to take in part of the neighbours' states, so its weight at the Fermi level can be too high.", "These states are calculated without spin–orbit coupling, which would split Sn 5p."], "values": {"filled_shells": {"Ag 4d": {"electrons_per_atom": 9.8, "centre_eV": -4.69, "lower_mark_eV": -5.3, "upper_mark_eV": -3.9}, "Sn 5s": {"electrons_per_atom": 1.6, "centre_eV": -7.1, "lower_mark_eV": -8.4, "upper_mark_eV": -2.7}, "Sn 5p": {"electrons_per_atom": 3.5, "centre_eV": -1.79, "lower_mark_eV": -4.9, "upper_mark_eV": -0.3}}, "states_at_the_fermi_level_per_eV_per_atom": 0.54, "mean_states_per_eV_per_atom_in_ranges_from_the_fermi_level": {"−1.5 to 0 eV": 0.58, "−0.3 to 0 eV": 0.59, "0 to 0.3 eV": 0.46, "0 to 1.5 eV": 0.25}, "shares_at_the_fermi_level_percent": {"Sn 5p": 59, "Sr 4d": 26, "Ag 4d": 6, "Sn 5s": 1, "the rest": 7}, "states_at_the_fermi_level_per_eV_per_atom_of_its_element": {"Sr 4d": 0.52, "Ag 4d": 0.095, "Sn 5s": 0.022, "Sn 5p": 0.88}}, "structure": {"cell": {"a": 4.815, "b": 7.584, "c": 15.869}, "sites": [["Sr", "2a", 0, 0, 0], ["Sr", "4j", 0.5, 0, 0.3694], ["Ag", "8l", 0, 0.3108, 0.3308], ["Sn", "4h", 0, 0.1868, 0.5], ["Sn", "4i", 0, 0, 0.2187]], "relaxed_in": "r²SCAN", "starting_structure": "a calculated one from the Alexandria database"}, "ground_state": {"method": "r²SCAN", "program": "our DFT code", "energy_above_hull_meV_per_atom": 32, "magnetic_order": "none"}, "notes_on_the_results": {"notes": ["Within 1.5 eV of the Fermi level the density of states, per eV and atom and averaged over about 0.1 eV, is highest (0.73) at −0.60 eV. It stays above half of that from −2.12 to +0.28 eV, which reaches beyond those 1.5 eV. Within 1.5 eV of the Fermi level it is lowest (0.14) at +1.25 eV."]}, "run_times": {"this_property": ["Our DFT code, r²SCAN single point with density of states, 2 runs (11 atoms, 8×8×8 k-mesh, 14×14×14 k-mesh for the density of states): 71 to 76 s each on 16 vCPUs (AMD EPYC).", "Of these, the runs added for the analysis of the shells (methods run: r²SCAN) used 19 vCPU-minutes.", "Of these, the runs added for the analysis of the Fermi level (methods run: r²SCAN) used 20 vCPU-minutes.", "A calculation may also rest on runs that weren't added for it."]}}